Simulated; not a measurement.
{"material": "amorphous SiO₂/largely crystalline HfO₂ with an oxide layer of 50% Eu and 50% Rb", "family": "dipole layers between amorphous silica and largely crystalline hafnia", "design": {"dopant": "Eu", "codopant": "Rb", "share": 50}, "added_cations_1e14_per_cm2": {"Eu": 3.63, "Rb": 3.63}, "method": "Learned potentials made this structure. NEP89 quenched the two films, and PET-MAD relaxed them, and then, with every mass set to 25 u, melted the middle of the stack at 5000 K, held it at 3200 K for 4.5 ps, cooled it to 1400 K in 9 ps and then to 100 K, and relaxed it. r²SCAN in VASP at 420 eV (PAW, Γ point, dipole correction) then relaxed it for up to 12 steps, towards 0.12 eV/Å. Atoms tagged 0 stayed where the potentials put them, and those tagged 2 moved as one body. A threshold shift is the vacuum step of a blank, which is the same stack with a layer of HfO₂, less this stack's. The learned potential is poor for open 4f shells, so it melted Y in place of Eu, and only the DFT relaxation tells the two apart. There Eu is trivalent, with its 4f electrons held in the core, so their levels are left out of the gap. Our DFT code has no PAW file of Eu, Gd or Yb with 4f in the core, so VASP calculated these cells. The undoped ones are our DFT code's.", "check_against_measurements": "This method missed its check: for six elements, differences between mean shifts were 0.32 V off, where 0.25 was allowed and predicting no change gives 0.44. That supports a large change's direction, and not its size. The other quantities are unchecked. No measured shift was compared for Eu. No measured shift was compared for Rb.", "limits": "There is no silicon channel, gate metal or fixed charge, and the layer was put at the interface by hand. The potentials have no explicit long-range electrostatics. PET-MAD's energies favour large dipoles more than r²SCAN's do, so it probably exaggerates differences between layers. The slab's free faces can set its gap. The melt's height is fixed by an assumed volume for each oxide, which the added thickness mostly repeats.", "note": "This is one small glass. Its step scatters from glass to glass by 0.6 to 1.2 V, depending on the layer, so only the mean of many is a prediction. A state's shares are of its weight inside VASP's PAW spheres, and another division would give other shares.", "zero_of_the_shifts": "The blank only adds HfO₂ to HfO₂, which should shift nothing, yet its vacuum step lies 0.26 ± 0.05 V from that of the stack with no layer, for an unknown cause. So the zero of these shifts is unsure by about that much, and those from the blank were mostly more negative than the measured ones.", "threshold_shift_of_all_cells_V": {"mean": -1.35, "standard_error": 0.097, "cells": 124, "mean_from_the_stack_with_no_layer": -1.085}, "r2SCAN": {"vacuum_step_hafnia_less_silica_eV": -1.183, "slab_gap_eV": 3.579, "highest_filled_state_shares": {"Si": 0.01, "O": 0.96, "Hf": 0.0, "Rb": 0.03, "Eu": 0.0}, "lowest_empty_state_shares": {"Si": 0.0, "O": 0.15, "Hf": 0.84, "Rb": 0.0, "Eu": 0.0}, "threshold_shift_V": 0.022, "largest_force_left_eV_per_angstrom": 0.379, "dopants": {"Eu": {"effective_coordination_number": 5.44, "oxygen_bond_angstrom": 2.316, "share_of_its_oxygens_on_Si": 0.33, "share_of_its_oxygens_on_Hf": 0.67}, "Rb": {"effective_coordination_number": 5.56, "oxygen_bond_angstrom": 2.942, "share_of_its_oxygens_on_Si": 0.79, "share_of_its_oxygens_on_Hf": 0.32}}, "Si_O_Si_bridges": 44, "oxygens_on_one_Si": 8, "O_O_bonds": 0}, "structure_from_the_learned_potentials": {"cell_angstrom": [10.5, 10.5, 30.0], "elements": "Si Si O O Si O Si O Si Si O O O O O O Si O O Si O O Si O O O O O Si O O O O Si O O Si Si O O Si O Si Si O O Si Si O O O O O O Si O O O O O O O Si O O Si O Si Si O O Si O O O O O O Hf O Hf O O O Hf O O O O O O O Hf O O Hf O O O Hf O Hf Hf Hf Hf O Hf O Hf Hf O Hf O O O O O Hf O O Hf Hf O O Hf Hf O O O O O O O O O Hf Hf O O O Hf O Hf Hf Rb O O O O Rb Rb O Eu Eu O Eu Rb Eu O O", "tags": "0101000011100001110111100100111111100110000111000101011000111001111011102221111221112111112212221111212212212112212121122121211112111222112111121111111111111111", "positions_angstrom": [[4.026, 0.804, 6.317], [7.653, 4.444, 11.26], [7.85, 9.579, 5.471], [7.722, 7.416, 9.961], [6.425, 9.243, 6.229], [7.815, 1.216, 8.685], [9.622, 6.257, 6.146], [5.628, 2.714, 8.964], [4.216, 7.741, 11.185], [4.781, 2.216, 11.605], [0.95, 5.842, 11.82], [0.784, 2.546, 5.626], [5.471, 4.987, 5.677], [0.204, 5.222, 5.446], [9.85, 6.064, 7.765], [5.054, 7.288, 9.798], [6.907, 2.094, 9.704], [10.245, 7.989, 10.938], [6.724, 6.075, 7.738], [6.466, 6.514, 9.386], [0.102, 4.276, 9.85], [4.187, 3.505, 10.733], [10.372, 4.656, 11.408], [9.876, 7.841, 5.799], [8.093, 5.905, 5.637], [4.223, 9.41, 11.332], [2.8, 4.302, 5.565], [1.184, 4.244, 7.639], [8.639, 8.38, 10.903], [6.058, 1.426, 10.954], [1.302, 6.51, 9.268], [2.754, 2.241, 8.98], [9.839, 2.574, 16.321], [4.079, 3.234, 9.063], [6.508, 5.236, 10.401], [3.598, 0.368, 7.85], [8.024, 10.09, 8.594], [1.117, 7.093, 10.764], [4.637, 7.012, 12.51], [4.524, 2.376, 6.161], [1.084, 0.961, 5.929], [5.212, 10.276, 5.845], [9.383, 9.387, 6.041], [8.321, 9.995, 13.538], [10.477, 3.402, 12.339], [3.45, 1.308, 11.74], [1.238, 4.073, 6.027], [2.177, 0.593, 8.639], [4.113, 4.438, 7.818], [1.997, 3.006, 16.638], [6.049, 7.687, 5.83], [2.535, 7.749, 11.053], [2.629, 0.649, 5.449], [8.43, 9.777, 10.117], [6.241, 1.708, 14.124], [6.734, 9.429, 7.831], [9.28, 9.691, 7.646], [1.032, 0.646, 7.517], [7.953, 3.164, 10.29], [5.24, 2.602, 13.121], [0.967, 1.718, 14.286], [10.432, 10.447, 5.348], [4.257, 4.004, 6.261], [8.226, 9.488, 15.066], [8.945, 5.449, 11.364], [0.782, 0.199, 13.738], [7.466, 0.898, 13.334], [0.467, 5.274, 8.659], [2.892, 10.332, 11.421], [8.126, 8.723, 12.451], [1.992, 10.331, 10.026], [6.55, 6.152, 6.144], [5.504, 9.753, 23.84], [7.969, 8.334, 22.498], [2.954, 9.877, 23.953], [9.351, 9.858, 19.84], [3.785, 7.886, 18.754], [0.165, 1.098, 21.894], [2.788, 3.104, 18.726], [10.477, 9.904, 23.996], [9.805, 1.33, 23.644], [10.214, 0.374, 17.676], [0.179, 8.167, 21.918], [9.181, 6.328, 20.133], [9.572, 4.668, 23.511], [9.286, 7.803, 17.97], [4.142, 2.925, 20.343], [1.328, 6.514, 20.16], [4.6, 2.385, 18.015], [0.217, 4.73, 21.879], [3.065, 6.534, 23.881], [7.993, 4.482, 22.327], [2.598, 9.72, 18.547], [0.569, 2.993, 23.79], [8.438, 6.36, 23.971], [6.725, 9.938, 22.27], [7.495, 3.949, 12.769], [1.743, 6.029, 16.45], [5.422, 4.966, 21.834], [2.336, 6.429, 18.311], [5.533, 1.278, 22.035], [5.529, 8.47, 19.607], [4.208, 8.216, 23.392], [1.898, 2.989, 22.264], [5.555, 1.47, 19.82], [2.721, 8.243, 21.978], [1.61, 9.94, 22.347], [6.991, 2.612, 15.269], [4.26, 1.03, 23.644], [0.032, 1.008, 19.672], [1.293, 8.235, 18.193], [9.63, 8.009, 23.548], [0.378, 6.42, 23.852], [5.378, 8.291, 21.692], [2.799, 4.781, 22.037], [1.276, 4.592, 18.509], [5.786, 1.72, 24.652], [5.481, 4.588, 19.766], [4.502, 10.292, 18.994], [8.656, 2.94, 24.352], [6.934, 6.308, 22.454], [10.305, 4.501, 19.847], [8.044, 0.85, 22.922], [6.493, 6.522, 20.15], [4.328, 4.917, 23.546], [7.903, 6.432, 18.54], [6.736, 8.161, 18.059], [6.586, 10.138, 20.306], [6.648, 4.915, 18.024], [3.485, 2.994, 23.715], [9.426, 2.708, 19.417], [9.312, 4.913, 17.881], [5.262, 0.581, 14.725], [5.557, 6.746, 23.828], [2.738, 1.125, 22.123], [1.692, 6.444, 22.283], [0.401, 4.421, 16.527], [1.333, 2.947, 20.319], [6.017, 4.273, 24.332], [6.934, 0.915, 17.88], [1.057, 1.166, 16.379], [1.423, 9.846, 20.265], [10.383, 8.128, 19.705], [6.846, 2.787, 23.413], [6.258, 5.776, 14.235], [3.8, 5.04, 18.75], [6.769, 3.017, 19.803], [0.857, 9.912, 15.14], [1.862, 10.066, 12.668], [10.305, 7.404, 14.422], [3.454, 8.571, 14.539], [9.801, 0.062, 13.089], [7.872, 2.984, 17.631], [8.371, 9.718, 17.347], [10.006, 4.8, 14.843], [4.978, 0.731, 16.789], [2.549, 3.946, 13.43], [9.184, 2.971, 14.014], [2.89, 10.43, 16.698], [1.849, 1.226, 18.58]]}, "structure_after_r2SCAN": {"cell_angstrom": [10.5, 10.5, 30.0], "elements": "Si Si O O Si O Si O Si Si O O O O O O Si O O Si O O Si O O O O O Si O O O O Si O O Si Si O O Si O Si Si O O Si Si O O O O O O Si O O O O O O O Si O O Si O Si Si O O Si O O O O O O Hf O Hf O O O Hf O O O O O O O Hf O O Hf O O O Hf O Hf Hf Hf Hf O Hf O Hf Hf O Hf O O O O O Hf O O Hf Hf O O Hf Hf O O O O O O O O O Hf Hf O O O Hf O Hf Hf Rb O O O O Rb Rb O Eu Eu O Eu Rb Eu O O", "tags": "0101000011100001110111100100111111100110000111000101011000111001111011102221111221112111112212221111212212212112212121122121211112111222112111121111111111111111", "positions_angstrom": [[4.026, 0.804, 6.317], [7.513, 4.353, 11.328], [7.85, 9.579, 5.471], [7.806, 7.28, 9.866], [6.425, 9.243, 6.229], [7.815, 1.216, 8.685], [9.622, 6.257, 6.146], [5.628, 2.714, 8.964], [4.29, 7.674, 11.161], [4.669, 2.068, 11.547], [0.88, 5.704, 11.853], [0.784, 2.546, 5.626], [5.471, 4.987, 5.677], [0.204, 5.222, 5.446], [9.85, 6.064, 7.765], [5.089, 7.256, 9.754], [6.86, 2.03, 9.713], [10.296, 7.873, 10.886], [6.724, 6.075, 7.738], [6.483, 6.451, 9.362], [-0.074, 4.324, 9.827], [4.16, 3.433, 10.745], [10.268, 4.554, 11.423], [9.876, 7.841, 5.799], [8.093, 5.905, 5.637], [4.162, 9.328, 11.222], [2.8, 4.302, 5.565], [1.184, 4.244, 7.639], [8.688, 8.246, 10.813], [5.945, 1.287, 10.872], [1.39, 6.418, 9.302], [2.737, 2.233, 8.979], [9.614, 1.965, 16.081], [4.072, 3.223, 9.059], [6.471, 5.177, 10.385], [3.598, 0.368, 7.85], [8.024, 10.09, 8.594], [1.165, 6.952, 10.812], [4.879, 7.044, 12.475], [4.524, 2.376, 6.161], [1.084, 0.961, 5.929], [5.212, 10.276, 5.845], [9.383, 9.387, 6.041], [8.182, 9.698, 13.448], [10.397, 3.232, 12.27], [3.298, 1.205, 11.619], [1.238, 4.073, 6.027], [2.177, 0.593, 8.639], [4.113, 4.438, 7.818], [1.744, 2.373, 16.56], [6.049, 7.687, 5.83], [2.604, 7.501, 11.206], [2.629, 0.649, 5.449], [8.43, 9.682, 10.1], [5.897, 1.175, 14.022], [6.734, 9.429, 7.831], [9.28, 9.691, 7.646], [1.032, 0.646, 7.517], [7.883, 3.064, 10.395], [5.081, 2.278, 13.103], [0.945, 1.35, 14.202], [10.432, 10.447, 5.348], [4.257, 4.004, 6.261], [8.049, 9.095, 14.935], [8.829, 5.32, 11.563], [0.627, -0.089, 13.561], [7.204, 0.509, 13.233], [0.467, 5.274, 8.659], [2.812, 10.204, 11.331], [8.138, 8.444, 12.362], [1.947, 10.203, 9.928], [6.55, 6.152, 6.144], [5.192, 8.997, 23.647], [7.658, 7.577, 22.304], [2.642, 9.12, 23.76], [9.105, 9.134, 19.579], [3.496, 7.173, 18.546], [-0.139, 0.359, 21.705], [2.502, 2.421, 18.575], [10.165, 9.148, 23.803], [9.494, 0.574, 23.45], [9.913, -0.184, 17.493], [-0.128, 7.428, 21.732], [8.905, 5.62, 19.998], [9.261, 3.911, 23.317], [9.005, 7.056, 17.82], [3.853, 2.187, 20.171], [1.055, 5.813, 19.988], [4.293, 1.683, 17.862], [-0.082, 3.981, 21.697], [2.753, 5.778, 23.688], [7.682, 3.726, 22.133], [2.328, 9.009, 18.365], [0.257, 2.237, 23.597], [8.126, 5.603, 23.778], [6.413, 9.182, 22.077], [7.229, 3.785, 12.795], [1.492, 5.325, 16.289], [5.117, 4.214, 21.655], [2.068, 5.725, 18.146], [5.221, 0.521, 21.841], [5.223, 7.74, 19.434], [3.897, 7.46, 23.198], [1.587, 2.233, 22.071], [5.27, 0.717, 19.632], [2.41, 7.487, 21.784], [1.298, 9.183, 22.154], [6.517, 1.867, 15.357], [3.949, 0.274, 23.451], [-0.22, 0.322, 19.491], [1.011, 7.527, 18.021], [9.319, 7.252, 23.355], [0.066, 5.663, 23.659], [5.049, 7.562, 21.503], [2.487, 4.025, 21.843], [0.971, 3.92, 18.364], [5.474, 0.964, 24.459], [5.181, 3.836, 19.616], [4.21, 9.552, 18.845], [8.344, 2.183, 24.159], [6.623, 5.552, 22.26], [10.002, 3.779, 19.686], [7.732, 0.093, 22.729], [6.213, 5.793, 20.02], [4.016, 4.161, 23.352], [7.608, 5.717, 18.422], [6.424, 7.389, 17.892], [6.306, 9.364, 20.117], [6.345, 4.218, 17.9], [3.173, 2.238, 23.521], [9.15, 1.99, 19.274], [9.016, 4.213, 17.771], [4.855, -0.007, 14.369], [5.245, 5.99, 23.634], [2.427, 0.369, 21.929], [1.38, 5.687, 22.09], [0.086, 3.777, 16.416], [1.038, 2.218, 20.128], [5.705, 3.516, 24.139], [6.587, 0.195, 17.826], [0.81, 0.575, 16.247], [1.138, 9.128, 20.079], [10.122, 7.397, 19.538], [6.534, 2.03, 23.219], [6.728, 6.163, 14.18], [3.494, 4.327, 18.622], [6.457, 2.285, 19.652], [0.598, 9.48, 14.876], [1.712, 9.838, 12.483], [10.166, 6.931, 14.511], [3.093, 8.033, 14.29], [9.586, -0.019, 13.0], [7.544, 2.284, 17.457], [8.099, 9.054, 17.3], [9.585, 4.345, 14.851], [4.722, 0.096, 16.52], [2.452, 3.611, 13.558], [8.951, 2.541, 13.775], [2.612, 9.735, 16.536], [1.578, 0.517, 18.401]]}, "run_times": ["melt and quench of 2 cells with the learned potential PET-MAD, 64 runs (160 atoms): 1,997 to 6,272 s each on 4 vCPUs (AMD EPYC, Intel Xeon).", "r²SCAN relaxation in VASP, 124 runs (160 atoms): 859 to 5,820 s each on 16 vCPUs (AMD EPYC, Intel Xeon).", "HSE06 single point in VASP, 4 runs (160 atoms): 1,174 to 1,704 s each on 16 vCPUs (AMD EPYC).", "r²SCAN relaxation in VASP, with no result as it passed its time limit: 24,004 s on 16 vCPUs (AMD EPYC)."]}